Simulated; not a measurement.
{"material": "amorphous SiO₂/largely crystalline HfO₂ with an oxide layer of 75% Ba and 25% B", "family": "dipole layers between amorphous silica and largely crystalline hafnia", "design": {"dopant": "B", "codopant": "Ba", "share": 75}, "added_cations_1e14_per_cm2": {"B": 1.81, "Ba": 5.44}, "method": "Learned potentials made this structure. NEP89 quenched the two films, and PET-MAD relaxed them, and then, with every mass set to 25 u, melted the middle of the stack at 5000 K, held it at 3200 K for 4.5 ps, cooled it to 1400 K in 9 ps and then to 100 K, and relaxed it. r²SCAN at 500 eV (PAW, Γ point, dipole correction) then relaxed it for up to 12 steps, towards 0.12 eV/Å. Atoms tagged 0 stayed where the potentials put them, and those tagged 2 moved as one body. The undoped stacks' and crystalline oxides' values were calculated beforehand in the DFT code, with the same PAW files. A threshold shift is the vacuum step of a blank, which is the same stack with a layer of HfO₂, less this stack's.", "check_against_measurements": "This method missed its check: for six elements, differences between mean shifts were 0.32 V off, where 0.25 was allowed and predicting no change gives 0.44. That supports a large change's direction, and not its size. The other quantities are unchecked. No measured shift was compared for B. No measured shift was compared for Ba.", "limits": "There is no silicon channel, gate metal or fixed charge, and the layer was put at the interface by hand. The potentials have no explicit long-range electrostatics. PET-MAD's energies favour large dipoles more than r²SCAN's do, so it probably exaggerates differences between layers. The slab's free faces can set its gap. The melt's height is fixed by an assumed volume for each oxide, which the added thickness mostly repeats.", "note": "This is one small glass. Its step scatters from glass to glass by 0.6 to 1.2 V, depending on the layer, so only the mean of many is a prediction. A state's shares are as the DFT code divides it among the atoms, and another division would give other shares.", "zero_of_the_shifts": "The blank only adds HfO₂ to HfO₂, which should shift nothing, yet its vacuum step lies 0.26 ± 0.05 V from that of the stack with no layer, for an unknown cause. So the zero of these shifts is unsure by about that much, and those from the blank were mostly more negative than the measured ones.", "threshold_shift_of_all_cells_V": {"mean": -1.201, "standard_error": 0.093, "cells": 127, "mean_from_the_stack_with_no_layer": -0.94}, "r2SCAN": {"vacuum_step_hafnia_less_silica_eV": -1.058, "slab_gap_eV": 4.385, "highest_filled_state_shares": {"O": 0.95, "Si": 0.0, "Hf": 0.03, "B": 0.0, "Ba": 0.01}, "lowest_empty_state_shares": {"O": 0.39, "Si": 0.0, "Hf": 0.6, "B": 0.0, "Ba": 0.0}, "threshold_shift_V": -1.327, "largest_force_left_eV_per_angstrom": 0.058, "dopants": {"B": {"effective_coordination_number": 2.94, "oxygen_bond_angstrom": 1.373, "share_of_its_oxygens_on_Si": 0.33, "share_of_its_oxygens_on_Hf": 0.5}, "Ba": {"effective_coordination_number": 5.46, "oxygen_bond_angstrom": 2.681, "share_of_its_oxygens_on_Si": 0.48, "share_of_its_oxygens_on_Hf": 0.52}}, "Si_O_Si_bridges": 44, "oxygens_on_one_Si": 8, "O_O_bonds": 0}, "structure_from_the_learned_potentials": {"cell_angstrom": [10.5, 10.5, 30.0], "elements": "O Si Si Si O O O Si O O O Si Si O Si O Si Si Si O Si O O Si O O O Si Si O O O O O Si O O Si O O Si O O O O Si O O Si O O O O Si O Si O O O Si Si O O Si O O O O O O O O Hf O O Hf O O O O Hf O O Hf Hf O Hf O O O Hf O Hf O O O O O Hf O Hf O O O Hf O O Hf O O Hf Hf O O Hf O O O O Hf Hf O O O O Hf O Hf O O Hf O O O Hf O O O Hf O Hf O O Hf O O B O Ba O O O O B O Ba Ba Ba Ba O Ba", "tags": "11100011111001000110111001011001110001011000001100101011000001110010000121212211121221122211111221212111221211112122221122111122221211222222112111111111111111111", "positions_angstrom": [[4.064, 5.368, 12.332], [4.082, 2.652, 14.545], [6.293, 7.495, 9.434], [1.159, 3.825, 6.247], [6.919, 7.622, 6.263], [6.469, 1.469, 6.484], [10.23, 4.248, 10.231], [0.235, 4.196, 11.762], [8.973, 7.669, 11.902], [7.99, 1.573, 11.34], [5.64, 3.253, 14.927], [8.874, 3.632, 6.573], [10.361, 4.846, 8.748], [0.017, 8.174, 13.801], [3.841, 4.795, 6.051], [1.033, 4.197, 7.834], [7.846, 0.888, 7.162], [7.297, 0.529, 10.272], [4.607, 10.016, 10.205], [4.77, 3.497, 5.652], [7.458, 8.222, 11.74], [10.044, 2.854, 12.403], [10.367, 5.581, 12.598], [8.081, 8.376, 7.147], [1.217, 0.791, 8.484], [6.67, 8.49, 13.095], [1.856, 8.238, 7.665], [0.19, 9.846, 13.821], [0.734, 10.315, 9.725], [8.982, 2.022, 6.866], [10.392, 9.069, 9.117], [4.089, 1.099, 14.949], [5.276, 8.558, 10.095], [1.543, 10.362, 13.11], [2.26, 1.358, 7.381], [3.602, 4.779, 7.65], [3.718, 9.927, 8.875], [9.524, 1.392, 11.892], [2.317, 4.683, 5.459], [10.376, 0.821, 10.661], [3.514, 3.995, 11.775], [7.567, 8.204, 8.706], [1.594, 2.268, 6.233], [10.159, 4.002, 5.621], [4.715, 6.122, 5.73], [6.066, 3.047, 6.535], [2.932, 8.204, 12.959], [5.698, 0.714, 10.197], [0.318, 7.854, 8.14], [0.245, 6.421, 8.914], [1.728, 9.483, 10.703], [8.157, 9.908, 6.606], [1.844, 4.068, 11.829], [4.162, 3.597, 8.593], [9.503, 0.291, 13.137], [2.548, 9.49, 12.134], [7.372, 3.883, 6.011], [3.384, 2.216, 8.194], [7.768, 0.681, 8.747], [3.17, 9.232, 7.498], [5.41, 7.195, 6.739], [3.971, 3.751, 10.208], [6.87, 6.916, 10.836], [9.524, 6.919, 13.195], [5.585, 6.609, 8.254], [2.811, 0.039, 6.605], [3.898, 2.841, 12.898], [9.612, 7.793, 7.02], [8.996, 4.578, 7.895], [4.389, 8.449, 6.807], [5.712, 3.369, 8.107], [3.888, 10.279, 11.625], [4.336, 0.021, 24.112], [1.898, 5.27, 20.807], [5.808, 0.022, 22.728], [3.209, 10.376, 20.348], [3.043, 8.779, 24.485], [8.328, 7.02, 22.533], [10.034, 3.786, 18.64], [4.417, 8.572, 20.199], [0.698, 5.368, 18.881], [8.332, 3.521, 22.534], [4.269, 6.158, 18.561], [4.336, 3.522, 24.115], [6.92, 5.274, 23.019], [9.84, 7.037, 18.695], [3.343, 5.192, 16.941], [5.803, 7.023, 22.725], [0.237, 1.771, 24.536], [0.236, 8.773, 24.538], [6.309, 1.81, 18.94], [9.743, 5.36, 20.598], [8.833, 3.548, 20.323], [7.185, 1.734, 20.871], [4.901, 3.163, 19.475], [3.083, 0.023, 22.527], [5.484, 8.77, 24.541], [4.885, 0.366, 19.293], [9.588, 3.521, 24.116], [6.981, 6.985, 18.952], [1.67, 5.276, 23.013], [2.4, 1.757, 20.729], [4.524, 5.277, 20.841], [0.418, 10.24, 15.409], [1.673, 1.774, 23.012], [0.552, 7.025, 22.723], [3.151, 3.674, 15.438], [6.923, 1.772, 23.021], [1.929, 7.167, 18.929], [9.748, 1.653, 20.198], [6.029, 8.996, 19.021], [8.502, 6.999, 20.396], [5.808, 3.523, 22.728], [3.835, 6.626, 15.7], [1.672, 8.774, 23.011], [0.557, 0.024, 22.722], [0.235, 5.273, 24.538], [5.481, 5.273, 24.541], [1.364, 5.57, 16.918], [3.218, 3.636, 20.431], [9.586, 7.022, 24.115], [8.334, 0.016, 22.535], [7.386, 3.612, 18.947], [5.759, 8.905, 17.103], [2.371, 3.947, 18.633], [8.575, 0.095, 20.51], [3.081, 3.524, 22.531], [9.591, 0.02, 24.114], [8.294, 5.274, 24.489], [8.297, 1.774, 24.49], [0.678, 8.689, 19.132], [3.041, 5.278, 24.484], [7.196, 8.793, 20.87], [6.271, 2.127, 16.919], [6.922, 8.772, 23.018], [3.076, 7.032, 22.529], [0.556, 3.524, 22.723], [3.044, 1.775, 24.484], [4.333, 7.024, 24.113], [5.485, 1.772, 24.541], [3.325, 6.89, 20.37], [1.914, 8.795, 20.907], [8.294, 8.772, 24.491], [5.894, 5.087, 19.285], [7.458, 0.03, 18.824], [2.116, 10.148, 18.688], [9.854, 9.885, 16.287], [9.714, 8.893, 20.476], [8.224, 7.358, 16.653], [7.666, 9.604, 10.91], [5.536, 4.441, 17.031], [8.54, 6.389, 14.308], [8.635, 9.732, 15.776], [5.848, 3.289, 16.338], [10.202, 9.657, 17.588], [3.436, 9.257, 16.131], [5.792, 6.158, 13.888], [0.901, 1.878, 17.901], [2.113, 6.104, 13.939], [7.215, 5.309, 20.891], [6.661, 0.292, 14.534]]}, "structure_after_r2SCAN": {"cell_angstrom": [10.5, 10.5, 30.0], "elements": "O Si Si Si O O O Si O O O Si Si O Si O Si Si Si O Si O O Si O O O Si Si O O O O O Si O O Si O O Si O O O O Si O O Si O O O O Si O Si O O O Si Si O O Si O O O O O O O O Hf O O Hf O O O O Hf O O Hf Hf O Hf O O O Hf O Hf O O O O O Hf O Hf O O O Hf O O Hf O O Hf Hf O O Hf O O O O Hf Hf O O O O Hf O Hf O O Hf O O O Hf O O O Hf O Hf O O Hf O O B O Ba O O O O B O Ba Ba Ba Ba O Ba", "tags": "11100011111001000110111001011001110001011000001100101011000001110010000121212211121221122211111221212111221211112122221122111122221211222222112111111111111111111", "positions_angstrom": [[4.035, 5.321, 12.25], [4.445, 2.522, 14.32], [6.295, 7.499, 9.431], [1.159, 3.825, 6.247], [6.919, 7.622, 6.263], [6.469, 1.469, 6.484], [10.278, 4.144, 10.178], [0.361, 4.121, 11.676], [9.155, 7.649, 11.624], [8.034, 1.572, 11.343], [6.034, 3.103, 14.511], [8.874, 3.632, 6.573], [10.361, 4.846, 8.748], [0.087, 8.196, 13.64], [3.841, 4.795, 6.051], [1.033, 4.197, 7.834], [7.846, 0.888, 7.162], [7.324, 0.54, 10.278], [4.638, 10.033, 10.179], [4.77, 3.497, 5.652], [7.621, 8.191, 11.688], [10.079, 2.87, 12.399], [10.686, 5.632, 12.305], [8.081, 8.376, 7.147], [1.217, 0.791, 8.484], [7.001, 8.338, 13.14], [1.856, 8.238, 7.665], [0.301, 9.858, 13.773], [0.75, 10.303, 9.719], [8.982, 2.022, 6.866], [10.392, 9.069, 9.117], [4.425, 0.992, 14.774], [5.287, 8.561, 10.099], [1.548, 10.479, 12.956], [2.26, 1.358, 7.381], [3.602, 4.779, 7.65], [3.718, 9.927, 8.875], [9.566, 1.396, 11.902], [2.317, 4.683, 5.459], [10.404, 0.802, 10.673], [3.578, 3.909, 11.719], [7.567, 8.204, 8.706], [1.594, 2.268, 6.233], [10.159, 4.002, 5.621], [4.715, 6.122, 5.73], [6.066, 3.047, 6.535], [2.98, 8.349, 13.015], [5.729, 0.724, 10.176], [0.318, 7.854, 8.14], [0.245, 6.421, 8.914], [1.761, 9.44, 10.658], [8.157, 9.908, 6.606], [1.93, 3.809, 11.764], [4.162, 3.597, 8.593], [9.565, 0.326, 13.183], [2.579, 9.557, 12.085], [7.372, 3.883, 6.011], [3.384, 2.216, 8.194], [7.768, 0.681, 8.747], [3.17, 9.232, 7.498], [5.41, 7.195, 6.739], [4.053, 3.749, 10.174], [6.904, 6.913, 10.823], [9.755, 6.893, 12.895], [5.585, 6.609, 8.254], [2.811, 0.039, 6.605], [4.122, 2.737, 12.72], [9.612, 7.793, 7.02], [8.996, 4.578, 7.895], [4.389, 8.449, 6.807], [5.712, 3.369, 8.107], [3.904, 10.337, 11.571], [5.128, 0.163, 23.611], [2.628, 5.425, 20.322], [6.6, 0.164, 22.226], [3.909, 10.52, 19.843], [3.836, 8.92, 23.983], [9.12, 7.162, 22.032], [10.742, 3.902, 18.14], [5.113, 8.713, 19.712], [1.357, 5.51, 18.421], [9.124, 3.663, 22.033], [4.962, 6.246, 18.082], [5.128, 3.664, 23.614], [7.712, 5.416, 22.518], [10.503, 7.236, 18.175], [4.003, 5.204, 16.554], [6.595, 7.164, 22.224], [1.029, 1.913, 24.034], [1.029, 8.915, 24.036], [7.015, 1.96, 18.512], [10.467, 5.515, 20.077], [9.559, 3.671, 19.825], [7.961, 1.895, 20.371], [5.582, 3.315, 18.965], [3.875, 0.164, 22.025], [6.276, 8.912, 24.039], [5.585, 0.53, 18.862], [10.38, 3.663, 23.614], [7.618, 7.123, 18.523], [2.462, 5.418, 22.512], [3.13, 1.899, 20.238], [5.251, 5.421, 20.379], [0.796, 10.201, 15.318], [2.465, 1.915, 22.511], [1.344, 7.167, 22.221], [3.601, 3.545, 15.279], [7.715, 1.914, 22.519], [2.62, 7.303, 18.418], [10.496, 1.811, 19.765], [6.71, 9.165, 18.564], [9.216, 7.16, 19.901], [6.6, 3.664, 22.227], [4.417, 6.537, 15.197], [2.464, 8.916, 22.51], [1.349, 0.165, 22.22], [1.027, 5.415, 24.037], [6.274, 5.415, 24.04], [2.011, 5.679, 16.448], [3.924, 3.776, 19.953], [10.378, 7.164, 23.614], [9.126, 0.158, 22.033], [8.084, 3.763, 18.451], [6.316, 9.001, 16.666], [3.026, 4.095, 18.188], [9.355, 0.22, 19.963], [3.873, 3.666, 22.03], [10.383, 0.161, 23.613], [9.086, 5.416, 23.987], [9.089, 1.916, 23.988], [1.369, 8.827, 18.737], [3.833, 5.42, 23.983], [7.933, 8.947, 20.358], [6.957, 2.201, 16.477], [7.714, 8.914, 22.517], [3.868, 7.173, 22.028], [1.348, 3.666, 22.221], [3.836, 1.917, 23.982], [5.125, 7.166, 23.612], [6.277, 1.914, 24.04], [4.03, 7.028, 19.868], [2.648, 8.913, 20.413], [9.086, 8.913, 23.99], [6.606, 5.221, 18.862], [8.11, 0.196, 18.352], [2.815, 10.241, 18.19], [10.281, 9.982, 16.295], [10.455, 8.977, 20.132], [8.543, 7.23, 16.146], [7.682, 9.612, 10.92], [6.174, 4.502, 16.464], [8.814, 6.158, 13.924], [9.099, 9.651, 15.792], [6.418, 3.292, 15.868], [10.678, 10.112, 17.594], [3.874, 9.071, 15.712], [6.16, 5.792, 13.441], [1.69, 2.016, 17.286], [2.268, 6.126, 13.873], [7.965, 5.431, 20.404], [7.03, 0.162, 14.606]]}, "run_times": ["melt and quench of 2 cells with the learned potential PET-MAD, 64 runs (161 atoms): 2,412 to 5,776 s each on 4 vCPUs (AMD EPYC, Intel Xeon).", "r²SCAN relaxation, 127 runs (161 atoms): 145 to 1,361 s each on 16 vCPUs (AMD EPYC, Intel Xeon).", "HSE06 single point, 4 runs (161 atoms): 415 to 1,049 s each on 16 vCPUs (AMD EPYC, Intel Xeon)."]}